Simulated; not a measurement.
{"material": "amorphous SiO₂ on InGaAs₂", "family": "amorphous insulators on silicon, germanium and other cubic channels", "design": {"channel": "InGaAs2", "host": "Si", "guest": null, "share": 0.4, "nitrogen": 0}, "what": "one periodic stack of amorphous SiO₂ and InGaAs₂(001), with two interfaces", "formula": "Ga24In24As40O118Si53", "method": "A stack is periodic, with two abrupt interfaces on InGaAs₂(001), and has no native oxide, interlayer, hydrogen or fixed charge. Both of the channel's faces end in Ga and In. The insulator has just enough extra anions to take the electrons of the faces' cut bonds. The channel is an unstrained, ordered cell of eight atoms, and not a random alloy. The insulator was melted and quenched between the faces by the learned potential PET-MAD, with every mass set to 25 u, under restraints that keep the channel whole, its back bonds free of anions, the anions apart and the film unpolarised. Then r²SCAN relaxed it for up to about eight steps at one k-point, with the channel's inner planes held, and lined up the two sides by the potentials at their atoms. The insulator's edges are medians over 6 cells of the glass alone, which PET-MAD quenched and r²SCAN relaxed. They are from PBE0 with 1/ε∞ of exact exchange, in one snapshot of PET-MAD's zero-point and 300 K vibrations. The channel's edges are HSE06's at r²SCAN's lattice, with the valence edge raised as spin–orbit coupling raises r²SCAN's. The code is our DFT code, but for the channel's lattice and spin–orbit shift and the glass's ε∞, which are VASP's.", "check_against_measurements": {"summary": "This method failed its check, against internal photoemission from one group on 12 channels and photoemission from seven groups on silicon. Between channels, a change in the insulator's conduction edge over the channel's valence edge was 0.68 eV off (root mean square), where 0.5 was allowed and predicting no change gives 0.70. A change of insulator was 0.69 eV off for electrons, against 0.64, and 0.87 for holes, against 0.92. Without silica, both were about twice as far off as predicting no change. Against internal photoemission, the conduction edges of insulators other than silica lay 0.5 eV too low on silicon, on average, and 0.5 eV too high on germanium. Barriers for holes were 0.7 eV too high on average, and Al₂O₃'s and HfO₂'s on silicon 0.9 to 2.3 eV too high. Nine of the alloy channels weren't compared, SiGe among them. The channel's gap, which the barrier for electrons subtracts, is unchecked, as are the density, the permittivity and the bonds.", "properties": {}}, "caveats": ["The potential feels no long-range field, and it sets where the ions near the interface end up, and so the interface's dipole. Melting eight pairs again in r²SCAN moved their mean barriers by up to 0.7 eV, and the standard errors leave that out.", "A stack has a gap if r²SCAN gives it over 0.3 eV at its one k-point. The others are averaged in, and the mean is unsound if they are the majority.", "By our own rule, a cell is partly crystallised if its cations' strongest Bragg peak is over half a perfect crystal's. Glassy ones have 0.15 to 0.4 of it, and some lie between.", "The hybrid's gaps of these glasses can miss those of real films by about 2 eV either way. Silica's is 9.9 eV against a measured 8.9 (Afanas'ev and Stesmans, 2000)."], "this_stack": {"electron_barrier_ev": 4.367, "hole_barrier_ev": 4.943, "r2scan_gap_at_one_k_point_ev": 1.138}, "mean_of_all_stacks": {"electron_barrier_ev": 4.735, "hole_barrier_ev": 4.574, "percent_with_a_gap": 90.0}, "partly_crystallised": false, "strongest_bragg_peak_of_the_cations": 0.168, "mean_atom_of_the_channel_faces": {"bonds_to_insulator_anions": 2.125, "bonds_to_insulator_cations": 0.062, "bonds_along_the_face": 0.125, "share_with_under_four_bonds": 0.188}, "largest_force_left_ev_angstrom": 0.138, "quench_ps": 13.8, "structure_from_learned_potential": {"lattice_angstrom": [[11.782, 0.0, 0.0], [0.0, 11.782, 0.0], [0.0, 0.0, 32.617]], "sites_fractional": [["Ga", 0.9934, 0.993, 0.4332], ["In", 0.2406, 0.1917, 0.4623], ["Ga", 0.0021, 0.486, 0.4282], ["In", 0.2194, 0.6824, 0.4618], ["Ga", 0.5485, 0.0241, 0.4439], ["In", 0.7783, 0.2921, 0.4539], ["Ga", 0.4902, 0.5761, 0.4672], ["In", 0.7044, 0.7146, 0.4601], ["As", 0.1315, 0.3467, 0.3997], ["As", 0.3968, 0.1324, 0.4081], ["As", 0.1234, 0.8543, 0.4077], ["As", 0.3768, 0.6215, 0.4058], ["As", 0.6091, 0.3878, 0.4131], ["As", 0.8849, 0.143, 0.403], ["As", 0.6333, 0.868, 0.4044], ["As", 0.8758, 0.635, 0.4071], ["Ga", 0.0022, 0.2514, 0.3561], ["In", 0.2546, 0.9996, 0.3635], ["Ga", 0.9968, 0.7478, 0.3603], ["In", 0.248, 0.4937, 0.3595], ["Ga", 0.5134, 0.261, 0.3626], ["In", 0.7542, 0.0039, 0.3599], ["Ga", 0.4991, 0.7543, 0.3619], ["In", 0.745, 0.4968, 0.3631], ["As", 0.1151, 0.125, 0.3161], ["As", 0.385, 0.375, 0.3161], ["As", 0.1151, 0.625, 0.3161], ["As", 0.385, 0.875, 0.3161], ["As", 0.6151, 0.125, 0.3161], ["As", 0.885, 0.375, 0.3161], ["As", 0.6151, 0.625, 0.3161], ["As", 0.885, 0.875, 0.3161], ["Ga", 0.0, 0.0, 0.2709], ["In", 0.25, 0.25, 0.2709], ["Ga", 0.0, 0.5, 0.2709], ["In", 0.25, 0.75, 0.2709], ["Ga", 0.5, 0.0, 0.2709], ["In", 0.75, 0.25, 0.2709], ["Ga", 0.5, 0.5, 0.2709], ["In", 0.75, 0.75, 0.2709], ["As", 0.1151, 0.375, 0.2258], ["As", 0.385, 0.125, 0.2258], ["As", 0.1151, 0.875, 0.2258], ["As", 0.385, 0.625, 0.2258], ["As", 0.6151, 0.375, 0.2258], ["As", 0.885, 0.125, 0.2258], ["As", 0.6151, 0.875, 0.2258], ["As", 0.885, 0.625, 0.2258], ["Ga", 0.0, 0.25, 0.1806], ["In", 0.25, 0.0, 0.1806], ["Ga", 0.0, 0.75, 0.1806], ["In", 0.25, 0.5, 0.1806], ["Ga", 0.5, 0.25, 0.1806], ["In", 0.75, 0.0, 0.1806], ["Ga", 0.5, 0.75, 0.1806], ["In", 0.75, 0.5, 0.1806], ["As", 0.1151, 0.125, 0.1355], ["As", 0.385, 0.375, 0.1355], ["As", 0.1151, 0.625, 0.1355], ["As", 0.385, 0.875, 0.1355], ["As", 0.6151, 0.125, 0.1355], ["As", 0.885, 0.375, 0.1355], ["As", 0.6151, 0.625, 0.1355], ["As", 0.885, 0.875, 0.1355], ["Ga", 0.998, 0.0064, 0.092], ["In", 0.254, 0.2434, 0.0865], ["Ga", 0.0021, 0.5009, 0.0925], ["In", 0.2372, 0.7621, 0.0876], ["Ga", 0.4929, 0.0092, 0.0926], ["In", 0.7366, 0.2608, 0.0916], ["Ga", 0.4976, 0.5047, 0.0897], ["In", 0.7468, 0.7526, 0.0937], ["As", 0.1206, 0.3887, 0.0443], ["As", 0.3904, 0.1163, 0.0402], ["As", 0.0867, 0.8788, 0.0451], ["As", 0.3838, 0.6357, 0.0415], ["As", 0.6183, 0.3909, 0.0438], ["As", 0.8812, 0.1427, 0.0499], ["As", 0.6227, 0.8951, 0.0528], ["As", 0.8721, 0.6143, 0.0525], ["Ga", 0.9777, 0.2858, 0.0057], ["In", 0.2438, 0.9767, 0.001], ["Ga", 0.948, 0.7415, 0.0012], ["In", 0.268, 0.4915, 0.9939], ["Ga", 0.4794, 0.2885, 0.0022], ["In", 0.7636, 0.009, 0.0048], ["Ga", 0.533, 0.7551, 0.0117], ["In", 0.7671, 0.5077, 0.9932], ["O", 0.6607, 0.0235, 0.812], ["O", 0.4532, 0.8423, 0.8209], ["O", 0.4757, 0.9024, 0.8987], ["Si", 0.3561, 0.4917, 0.5488], ["Si", 0.6632, 0.1365, 0.8399], ["O", 0.556, 0.8584, 0.641], ["O", 0.0301, 0.3692, 0.765], ["Si", 0.462, 0.2128, 0.7106], ["O", 0.126, 0.3571, 0.8455], ["O", 0.0463, 0.4359, 0.5461], ["Si", 0.3932, 0.5867, 0.6902], ["Si", 0.3842, 0.4034, 0.8682], ["Si", 0.466, 0.7962, 0.8672], ["O", 0.5604, 0.3066, 0.6996], ["Si", 0.3076, 0.2562, 0.5852], ["Si", 0.7184, 0.3275, 0.5707], ["O", 0.1282, 0.808, 0.9083], ["O", 0.8625, 0.198, 0.6697], ["Si", 0.1638, 0.3127, 0.8911], ["O", 0.416, 0.1761, 0.5982], ["O", 0.9989, 0.1988, 0.8194], ["Si", 0.0947, 0.12, 0.5896], ["O", 0.5817, 0.2653, 0.9475], ["O", 0.1859, 0.2473, 0.7728], ["Si", 0.0393, 0.7894, 0.551], ["O", 0.8342, 0.656, 0.9627], ["O", 0.2238, 0.6214, 0.9258], ["O", 0.4706, 0.6743, 0.6647], ["O", 0.3537, 0.2561, 0.685], ["O", 0.8473, 0.4248, 0.8328], ["O", 0.5764, 0.1044, 0.5466], ["O", 0.9312, 0.5236, 0.899], ["O", 0.6814, 0.4549, 0.56], ["O", 0.0739, 0.6695, 0.7609], ["Si", 0.1152, 0.2995, 0.7328], ["Si", 0.6026, 0.5459, 0.5851], ["Si", 0.9183, 0.2802, 0.6347], ["Si", 0.1752, 0.7388, 0.9489], ["Si", 0.7107, 0.7426, 0.8635], ["O", 0.0234, 0.2141, 0.6141], ["O", 0.2682, 0.9839, 0.9153], ["O", 0.7814, 0.2067, 0.8349], ["Si", 0.6071, 0.3859, 0.9202], ["O", 0.2195, 0.0291, 0.4889], ["Si", 0.2591, 0.6345, 0.8765], ["O", 0.6151, 0.2712, 0.596], ["O", 0.1292, 0.1857, 0.9028], ["O", 0.3221, 0.522, 0.8636], ["Si", 0.6895, 0.1216, 0.5195], ["O", 0.2679, 0.8129, 0.9734], ["O", 0.7716, 0.9186, 0.7498], ["O", 0.7935, 0.0496, 0.5382], ["O", 0.0364, 0.6542, 0.5447], ["O", 0.2708, 0.8352, 0.6406], ["Si", 0.2561, 0.8038, 0.6893], ["Si", 0.0644, 0.6881, 0.8098], ["Si", 0.1195, 0.9345, 0.81], ["O", 0.1435, 0.2968, 0.496], ["O", 0.9237, 0.8611, 0.5487], ["O", 0.9086, 0.7816, 0.712], ["O", 0.3717, 0.533, 0.5016], ["O", 0.588, 0.3891, 0.7729], ["Si", 0.5845, 0.1296, 0.931], ["Si", 0.1964, 0.9019, 0.607], ["O", 0.4738, 0.5178, 0.7226], ["O", 0.1671, 0.654, 0.8404], ["O", 0.4829, 0.0786, 0.6998], ["O", 0.3226, 0.8175, 0.501], ["O", 0.4063, 0.3652, 0.8216], ["O", 0.7226, 0.8018, 0.5131], ["O", 0.4376, 0.2296, 0.7589], ["O", 0.1799, 0.1307, 0.9812], ["O", 0.0626, 0.0227, 0.7783], ["Si", 0.7547, 0.765, 0.9529], ["Si", 0.762, 0.9364, 0.7991], ["O", 0.0502, 0.5531, 0.6147], ["O", 0.4681, 0.5317, 0.5745], ["Si", 0.7105, 0.571, 0.6683], ["O", 0.1223, 0.8053, 0.6995], ["O", 0.6527, 0.6688, 0.5751], ["O", 0.4376, 0.002, 0.7693], ["O", 0.6482, 0.4837, 0.9493], ["O", 0.6383, 0.056, 0.9663], ["O", 0.5329, 0.851, 0.7179], ["O", 0.0537, 0.0002, 0.9335], ["Si", 0.4463, 0.9595, 0.7227], ["O", 0.8842, 0.1478, 0.7524], ["O", 0.5614, 0.2166, 0.8259], ["Si", 0.9672, 0.5295, 0.6533], ["Si", 0.0631, 0.4052, 0.498], ["O", 0.4789, 0.9628, 0.4875], ["Si", 0.3909, 0.0112, 0.8957], ["O", 0.1194, 0.9859, 0.8558], ["Si", 0.9345, 0.1355, 0.706], ["O", 0.3743, 0.3696, 0.9763], ["O", 0.2997, 0.319, 0.8924], ["O", 0.5179, 0.8243, 0.5482], ["O", 0.0141, 0.0639, 0.5547], ["Si", 0.8415, 0.9021, 0.7066], ["O", 0.7612, 0.6172, 0.8592], ["O", 0.6244, 0.5224, 0.6336], ["O", 0.9389, 0.3909, 0.4732], ["O", 0.6255, 0.7431, 0.9682], ["O", 0.8314, 0.3154, 0.5981], ["O", 0.108, 0.5251, 0.4732], ["O", 0.1389, 0.0214, 0.6212], ["O", 0.6408, 0.553, 0.4698], ["O", 0.614, 0.0644, 0.6241], ["Si", 0.3766, 0.9506, 0.8086], ["Si", 0.8121, 0.3182, 0.8613], ["O", 0.678, 0.6991, 0.6835], ["O", 0.9099, 0.4071, 0.9708], ["O", 0.2966, 0.6772, 0.7055], ["O", 0.9386, 0.9893, 0.4832], ["O", 0.5764, 0.7188, 0.8687], ["O", 0.2486, 0.3247, 0.6226], ["O", 0.7423, 0.8192, 0.8238], ["O", 0.6939, 0.486, 0.7074], ["O", 0.732, 0.2584, 0.5256], ["Si", 0.961, 0.4078, 0.9236], ["O", 0.755, 0.9212, 0.6677], ["Si", 0.5798, 0.4261, 0.7249], ["O", 0.8326, 0.8568, 0.9802], ["O", 0.1199, 0.8346, 0.513], ["O", 0.6498, 0.1097, 0.8882], ["Si", 0.4634, 0.8359, 0.5029], ["O", 0.3234, 0.9083, 0.7103], ["O", 0.9611, 0.393, 0.6584], ["O", 0.2353, 0.548, 0.565], ["O", 0.0999, 0.3949, 0.925], ["O", 0.2494, 0.9087, 0.7975], ["O", 0.4494, 0.1085, 0.9229], ["O", 0.349, 0.736, 0.8783], ["O", 0.5094, 0.7361, 0.4738], ["Si", 0.0962, 0.5477, 0.5686], ["Si", 0.0851, 0.1311, 0.9461], ["Si", 0.5606, 0.7701, 0.6783], ["O", 0.9564, 0.6171, 0.8243], ["Si", 0.4994, 0.3007, 0.7946], ["O", 0.2065, 0.1762, 0.5682], ["O", 0.8368, 0.5728, 0.6491], ["O", 0.0227, 0.5976, 0.6907], ["Si", 0.6642, 0.9366, 0.6302], ["Si", 0.9163, 0.9907, 0.5312], ["O", 0.7556, 0.8036, 0.9052], ["O", 0.8744, 0.0018, 0.8157], ["Si", 0.0299, 0.7145, 0.7165], ["O", 0.2639, 0.934, 0.5646], ["Si", 0.0855, 0.2965, 0.8039], ["O", 0.0974, 0.8127, 0.5948], ["O", 0.0751, 0.688, 0.9765], ["Si", 0.1408, 0.943, 0.9014], ["O", 0.7102, 0.8835, 0.5878], ["O", 0.3479, 0.3525, 0.5521], ["O", 0.9112, 0.305, 0.8954], ["O", 0.699, 0.3491, 0.8865], ["Si", 0.9503, 0.0953, 0.792], ["O", 0.0427, 0.8224, 0.8134], ["O", 0.9365, 1.0, 0.6985], ["O", 0.9729, 0.1934, 0.9618], ["O", 0.058, 0.1972, 0.7067], ["Si", 0.2323, 0.9188, 0.5164], ["Si", 0.8761, 0.5464, 0.8538], ["O", 0.4962, 0.4189, 0.8948], ["Si", 0.6535, 0.795, 0.5552], ["O", 0.1803, 0.3805, 0.701], ["Si", 0.5507, 0.1503, 0.5928], ["Si", 0.2821, 0.363, 0.6683], ["O", 0.6649, 0.113, 0.4709], ["O", 0.3399, 0.4865, 0.6626], ["O", 0.3753, 0.0395, 0.8471]]}, "structure_after_r2scan": {"lattice_angstrom": [[11.782, 0.0, 0.0], [0.0, 11.782, 0.0], [0.0, 0.0, 32.617]], "sites_fractional": [["Ga", 0.0401, 0.9828, 0.4515], ["In", 0.2354, 0.2435, 0.4451], ["Ga", 0.9906, 0.4935, 0.4295], ["In", 0.2212, 0.6686, 0.4594], ["Ga", 0.5379, 0.0228, 0.4449], ["In", 0.7789, 0.2703, 0.4475], ["Ga", 0.483, 0.5777, 0.4687], ["In", 0.6949, 0.7187, 0.4604], ["As", 0.1197, 0.3681, 0.393], ["As", 0.3928, 0.1329, 0.4062], ["As", 0.124, 0.8401, 0.4082], ["As", 0.3832, 0.6227, 0.4051], ["As", 0.6096, 0.3783, 0.413], ["As", 0.9129, 0.1257, 0.409], ["As", 0.6296, 0.8724, 0.4049], ["As", 0.8672, 0.6398, 0.4077], ["Ga", 0.9952, 0.2444, 0.3563], ["In", 0.2493, 0.9923, 0.3645], ["Ga", 0.9938, 0.7468, 0.3605], ["In", 0.257, 0.5045, 0.3574], ["Ga", 0.5131, 0.2594, 0.3613], ["In", 0.7625, 0.0073, 0.363], ["Ga", 0.5012, 0.7567, 0.3616], ["In", 0.7426, 0.4948, 0.3635], ["As", 0.1151, 0.125, 0.3161], ["As", 0.385, 0.375, 0.3161], ["As", 0.1151, 0.625, 0.3161], ["As", 0.385, 0.875, 0.3161], ["As", 0.6151, 0.125, 0.3161], ["As", 0.885, 0.375, 0.3161], ["As", 0.6151, 0.625, 0.3161], ["As", 0.885, 0.875, 0.3161], ["Ga", 0.0, 0.0, 0.2709], ["In", 0.25, 0.25, 0.2709], ["Ga", 0.0, 0.5, 0.2709], ["In", 0.25, 0.75, 0.2709], ["Ga", 0.5, 0.0, 0.2709], ["In", 0.75, 0.25, 0.2709], ["Ga", 0.5, 0.5, 0.2709], ["In", 0.75, 0.75, 0.2709], ["As", 0.1151, 0.375, 0.2258], ["As", 0.385, 0.125, 0.2258], ["As", 0.1151, 0.875, 0.2258], ["As", 0.385, 0.625, 0.2258], ["As", 0.6151, 0.375, 0.2258], ["As", 0.885, 0.125, 0.2258], ["As", 0.6151, 0.875, 0.2258], ["As", 0.885, 0.625, 0.2258], ["Ga", 0.0, 0.25, 0.1806], ["In", 0.25, 0.0, 0.1806], ["Ga", 0.0, 0.75, 0.1806], ["In", 0.25, 0.5, 0.1806], ["Ga", 0.5, 0.25, 0.1806], ["In", 0.75, 0.0, 0.1806], ["Ga", 0.5, 0.75, 0.1806], ["In", 0.75, 0.5, 0.1806], ["As", 0.1151, 0.125, 0.1355], ["As", 0.385, 0.375, 0.1355], ["As", 0.1151, 0.625, 0.1355], ["As", 0.385, 0.875, 0.1355], ["As", 0.6151, 0.125, 0.1355], ["As", 0.885, 0.375, 0.1355], ["As", 0.6151, 0.625, 0.1355], ["As", 0.885, 0.875, 0.1355], ["Ga", 0.9993, 0.0035, 0.0909], ["In", 0.2537, 0.241, 0.0865], ["Ga", 0.0017, 0.5009, 0.0925], ["In", 0.2371, 0.7611, 0.0879], ["Ga", 0.4929, 0.0086, 0.0924], ["In", 0.7385, 0.2586, 0.0915], ["Ga", 0.4983, 0.5032, 0.09], ["In", 0.7487, 0.7506, 0.0933], ["As", 0.1141, 0.3828, 0.0447], ["As", 0.3859, 0.1091, 0.0394], ["As", 0.0834, 0.8702, 0.044], ["As", 0.383, 0.6333, 0.0424], ["As", 0.615, 0.3859, 0.0441], ["As", 0.8769, 0.1346, 0.0485], ["As", 0.6214, 0.892, 0.0527], ["As", 0.8698, 0.6103, 0.0516], ["Ga", 0.9688, 0.2819, 0.0065], ["In", 0.239, 0.9663, 0.9988], ["Ga", 0.9412, 0.7313, 0.9977], ["In", 0.2687, 0.4814, 0.999], ["Ga", 0.477, 0.2776, 0.0039], ["In", 0.7567, 0.0025, 0.0024], ["Ga", 0.528, 0.7541, 0.0116], ["In", 0.7556, 0.5037, 0.9933], ["O", 0.6464, 0.0163, 0.8106], ["O", 0.4506, 0.8476, 0.8179], ["O", 0.4672, 0.9011, 0.8967], ["Si", 0.3363, 0.4928, 0.5484], ["Si", 0.6481, 0.1309, 0.8376], ["O", 0.5336, 0.8588, 0.6405], ["O", 0.0122, 0.3581, 0.764], ["Si", 0.4452, 0.2138, 0.7091], ["O", 0.1103, 0.3519, 0.8437], ["O", 0.0367, 0.4246, 0.545], ["Si", 0.373, 0.5861, 0.6896], ["Si", 0.3756, 0.4127, 0.8673], ["Si", 0.4535, 0.7979, 0.864], ["O", 0.5463, 0.3058, 0.6996], ["Si", 0.2853, 0.2553, 0.5834], ["Si", 0.6988, 0.3264, 0.5714], ["O", 0.1113, 0.8071, 0.9065], ["O", 0.8435, 0.1891, 0.6702], ["Si", 0.1484, 0.3205, 0.8906], ["O", 0.3943, 0.1753, 0.5957], ["O", 0.9857, 0.1878, 0.8191], ["Si", 0.0732, 0.1152, 0.5888], ["O", 0.5773, 0.2582, 0.9466], ["O", 0.1697, 0.2384, 0.7716], ["Si", 0.013, 0.7759, 0.5533], ["O", 0.8249, 0.6495, 0.9621], ["O", 0.2157, 0.6206, 0.9183], ["O", 0.4506, 0.6731, 0.664], ["O", 0.3403, 0.2588, 0.6824], ["O", 0.8393, 0.4152, 0.8312], ["O", 0.5591, 0.1033, 0.5457], ["O", 0.8974, 0.5093, 0.9006], ["O", 0.664, 0.4549, 0.5608], ["O", 0.0412, 0.6604, 0.761], ["Si", 0.0981, 0.2903, 0.7319], ["Si", 0.5835, 0.5456, 0.585], ["Si", 0.8973, 0.274, 0.6357], ["Si", 0.1656, 0.7313, 0.9444], ["Si", 0.6929, 0.7312, 0.8616], ["O", 0.001, 0.209, 0.6135], ["O", 0.2586, 0.9778, 0.9135], ["O", 0.7668, 0.1998, 0.8325], ["Si", 0.5985, 0.3789, 0.9194], ["O", 0.1707, 0.0037, 0.4855], ["Si", 0.255, 0.637, 0.8704], ["O", 0.5926, 0.2714, 0.5956], ["O", 0.134, 0.1896, 0.9028], ["O", 0.3444, 0.5419, 0.858], ["Si", 0.6749, 0.1225, 0.5202], ["O", 0.2587, 0.8035, 0.9696], ["O", 0.755, 0.9107, 0.749], ["O", 0.7764, 0.0465, 0.5384], ["O", 0.0025, 0.6407, 0.5487], ["O", 0.2476, 0.8318, 0.641], ["Si", 0.2356, 0.8029, 0.6899], ["Si", 0.0487, 0.6797, 0.8099], ["Si", 0.1095, 0.9287, 0.8097], ["O", 0.1426, 0.2977, 0.4927], ["O", 0.9016, 0.8539, 0.5515], ["O", 0.8873, 0.7746, 0.7091], ["O", 0.355, 0.5371, 0.5011], ["O", 0.5652, 0.3905, 0.7732], ["Si", 0.5741, 0.1241, 0.9297], ["Si", 0.1719, 0.8955, 0.6069], ["O", 0.4528, 0.5149, 0.7214], ["O", 0.1604, 0.6376, 0.8345], ["O", 0.4637, 0.0794, 0.6978], ["O", 0.3029, 0.8113, 0.5006], ["O", 0.3862, 0.3539, 0.823], ["O", 0.7024, 0.8065, 0.5138], ["O", 0.4167, 0.2313, 0.7571], ["O", 0.1823, 0.1242, 0.9805], ["O", 0.0485, 0.0124, 0.7773], ["Si", 0.7461, 0.7579, 0.9512], ["Si", 0.7462, 0.9275, 0.7984], ["O", 0.0343, 0.5342, 0.6156], ["O", 0.4492, 0.5298, 0.5742], ["Si", 0.6916, 0.5703, 0.6683], ["O", 0.103, 0.801, 0.7021], ["O", 0.6301, 0.6699, 0.5748], ["O", 0.4197, 0.0064, 0.7673], ["O", 0.6384, 0.477, 0.9486], ["O", 0.6285, 0.0473, 0.9641], ["O", 0.5122, 0.8511, 0.7169], ["O", 0.0481, 0.0039, 0.9325], ["Si", 0.4267, 0.9609, 0.7211], ["O", 0.87, 0.1377, 0.7523], ["O", 0.5469, 0.2092, 0.8222], ["Si", 0.9483, 0.5208, 0.6539], ["Si", 0.0562, 0.4016, 0.4966], ["O", 0.4534, 0.9633, 0.4855], ["Si", 0.3807, 0.0087, 0.8944], ["O", 0.107, 0.9857, 0.8546], ["Si", 0.9181, 0.1266, 0.7057], ["O", 0.3736, 0.3622, 0.979], ["O", 0.2783, 0.3555, 0.8947], ["O", 0.4967, 0.8285, 0.5481], ["O", 0.9947, 0.0565, 0.5539], ["Si", 0.8217, 0.8963, 0.7054], ["O", 0.7386, 0.6043, 0.8554], ["O", 0.605, 0.5226, 0.6336], ["O", 0.9354, 0.387, 0.4706], ["O", 0.618, 0.7375, 0.9679], ["O", 0.809, 0.3138, 0.6004], ["O", 0.1007, 0.5245, 0.4735], ["O", 0.1166, 0.0162, 0.6207], ["O", 0.6331, 0.5576, 0.4717], ["O", 0.5913, 0.0648, 0.6235], ["Si", 0.366, 0.9515, 0.8073], ["Si", 0.7994, 0.3094, 0.8597], ["O", 0.6584, 0.6997, 0.6821], ["O", 0.892, 0.3956, 0.9719], ["O", 0.2795, 0.6777, 0.7062], ["O", 0.9165, 0.9703, 0.4834], ["O", 0.5576, 0.7125, 0.8673], ["O", 0.2281, 0.3241, 0.6213], ["O", 0.7251, 0.8096, 0.8223], ["O", 0.6739, 0.4885, 0.7081], ["O", 0.7171, 0.2566, 0.5276], ["Si", 0.9383, 0.395, 0.9241], ["O", 0.7326, 0.9216, 0.6677], ["Si", 0.5607, 0.4259, 0.725], ["O", 0.8256, 0.8515, 0.9769], ["O", 0.0961, 0.8111, 0.515], ["O", 0.6349, 0.1049, 0.886], ["Si", 0.4432, 0.8372, 0.5025], ["O", 0.3031, 0.9095, 0.7096], ["O", 0.9387, 0.3851, 0.661], ["O", 0.2154, 0.5497, 0.5643], ["O", 0.0763, 0.3953, 0.9236], ["O", 0.2397, 0.9047, 0.7974], ["O", 0.438, 0.1055, 0.9224], ["O", 0.3266, 0.7531, 0.8711], ["O", 0.4944, 0.7382, 0.4743], ["Si", 0.0765, 0.5378, 0.5691], ["Si", 0.0879, 0.1323, 0.9455], ["Si", 0.5399, 0.7697, 0.6775], ["O", 0.9442, 0.6153, 0.8303], ["Si", 0.4797, 0.2971, 0.7939], ["O", 0.184, 0.1735, 0.5677], ["O", 0.819, 0.5682, 0.6496], ["O", 0.0069, 0.5929, 0.6896], ["Si", 0.6419, 0.9376, 0.6301], ["Si", 0.8956, 0.9812, 0.5316], ["O", 0.7434, 0.7893, 0.9028], ["O", 0.86, 0.9906, 0.815], ["Si", 0.0081, 0.7086, 0.7161], ["O", 0.2359, 0.9258, 0.5635], ["Si", 0.0696, 0.2871, 0.803], ["O", 0.0748, 0.8025, 0.5964], ["O", 0.0669, 0.6781, 0.9724], ["Si", 0.1297, 0.941, 0.9002], ["O", 0.6891, 0.8835, 0.5883], ["O", 0.3261, 0.3538, 0.5511], ["O", 0.8945, 0.2907, 0.895], ["O", 0.6867, 0.3448, 0.884], ["Si", 0.9365, 0.0844, 0.7917], ["O", 0.0369, 0.8145, 0.8144], ["O", 0.9195, 0.9914, 0.6975], ["O", 0.9775, 0.1973, 0.9611], ["O", 0.0419, 0.1876, 0.7056], ["Si", 0.2026, 0.9012, 0.516], ["Si", 0.8567, 0.5368, 0.8542], ["O", 0.4869, 0.4088, 0.8943], ["Si", 0.6318, 0.7967, 0.5552], ["O", 0.1617, 0.373, 0.7002], ["Si", 0.5294, 0.1502, 0.5914], ["Si", 0.2625, 0.3622, 0.6668], ["O", 0.6534, 0.1122, 0.4713], ["O", 0.3155, 0.4883, 0.6619], ["O", 0.3642, 0.0393, 0.846]]}, "definitions": "The barrier for holes is the channel's valence edge less the insulator's, and that for electrons is the insulator's conduction edge less the channel's. By our own rule, the glass's valence edge passes over one filled level for every 20 anions, which in oxides usually puts it 0.2 to 0.7 eV under the highest, and with nitrogen can put it further. Its conduction edge passes over up to as many empty levels that are spread over fewer than ten atoms.", "run_times": ["r²SCAN and HSE06 on the channel's crystal in our DFT code (8 atoms): 279 s on 16 vCPUs (AMD EPYC).", "melt, quench and vibrations of the glass with PET-MAD, 6 runs (117 atoms): 2,438 to 2,602 s each on 4 vCPUs (AMD EPYC).", "r²SCAN relaxation of the glass in our DFT code, 6 runs (117 atoms): 114 to 294 s each on 16 vCPUs (AMD EPYC, Intel Xeon).", "levels of the glass in our DFT code, once with HSE06 and twice with dielectric-dependent PBE0, 6 runs (117 atoms): 205 to 374 s each on 16 vCPUs (AMD EPYC, Intel Xeon).", "melt and quench of the insulator on the channel with PET-MAD, 10 runs (259 atoms): 742 to 1,656 s each on 16 vCPUs (AMD EPYC, Intel Xeon).", "r²SCAN relaxation of the stack in our DFT code, 10 runs (259 atoms): 201 to 949 s each on 16 vCPUs (AMD EPYC)."]}